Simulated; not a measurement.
{"formula": "HgCd3S4", "space_group": "P-43m", "property": "point defect", "of": {"defect": "Cd vacancy"}, "method": {"name": "r²SCAN+rVV10 supercell at one k-point, searched from several starting structures in PBEsol, corrected for its size, and set against HSE06's band edges", "program": "VASP 6.6.1, with our DFT code for the band edges and the permittivity, and pydefect 0.10.1 for the correction", "known_error": "This sort of defect wasn't checked systematically, but donors' levels deeper than 0.1 eV were 0.4 eV from measured ones on average, and anion vacancies' 0.6 eV; formation energies were 0.5 eV off for Schottky and Frenkel pairs, nearly all in halides, and a like calculation of neutral oxygen vacancies was 0.8 eV off."}, "notes": ["Charges from +4 to −2 were calculated, in a supercell of 48 atoms whose images lie 10.2 Å apart. There, at one mean-value k-point, away from Γ, VASP relaxed 40 defect structures with PBEsol, and then, with r²SCAN+rVV10, the best at each charge that the defect held. A relaxation stops, often at its first step in the second functional, once it is predicted to gain under 4 meV more in the first or 8 meV in the second, and that gain is counted. One that runs out of steps may have up to 50 meV left. The size correction (after Kumagai and Oba) uses a static permittivity of 11.4.", "The remaining notes are on the crystal's structure and ground state.", "Without spin–orbit coupling, a narrow gap in r²SCAN+rVV10 of a compound of Sb, Te, Hg or Tl can be too wide as well as too narrow."], "caution": "Some of these results are doubtful; see the notes after them.", "structure": {"cell": {"a": 5.861}, "sites": [["Hg", "1a", 0, 0, 0], ["Cd", "3c", 0, 0.5, 0.5], ["S", "4e", 0.2518, 0.2518, 0.2518]], "relaxed_in": "r²SCAN+rVV10", "starting_structure": "a calculated one from the Alexandria database"}, "values": {"host_band_gap_eV": 1.66, "stable_charges": [4, 2, 0, -2], "further_charges_may_be_stable": true, "transition_levels": [{"charges": "+4/+2", "above_valence_band_eV": 0.17, "below_conduction_band_eV": 1.49}, {"charges": "+2/0", "above_valence_band_eV": 0.51, "below_conduction_band_eV": 1.15}, {"charges": "0/-2", "above_valence_band_eV": 0.87, "below_conduction_band_eV": 0.79}], "formation_energy_with_fermi_level_at_valence_band_top_eV": {"+4": 0.71, "+2": 1.05, "0": 2.08, "-2": 3.83}, "formation_energy_with_fermi_level_in_mid_gap_eV": 2.08, "growth_for_these_energies": {"favours_the_defect": "most", "chemical_potentials_from_elements_at_0_K_eV": {"Cd": -1.57}, "in_equilibrium_with": ["the phases into which the crystal would decompose, in its place", "elemental S", "solid CdS from the Materials Project"]}, "opposite_growth": {"chemical_potentials_from_elements_at_0_K_eV": {"Cd": -1.09}, "in_equilibrium_with": ["the phases into which the crystal would decompose, in its place", "elemental Hg", "solid CdS from the Materials Project", "solid HgS from the Materials Project"], "adds_to_formation_energy_eV": 0.48}}, "ground_state": {"method": "r²SCAN+rVV10", "program": "our DFT code", "energy_above_hull_meV_per_atom": 15, "magnetic_order": "none"}, "notes_on_the_results": {"notes": ["Aligned by the mean electrostatic potential, HSE06's valence-band top lies 0.36 eV below r²SCAN+rVV10's, and its conduction-band bottom 0.28 eV above r²SCAN+rVV10's, whose gap is 1.03 eV with the supercell's settings. These values leave out spin–orbit coupling, which hardly changes the ground state's gap. Unless it is said below, a deep level stays put while those edges move, so its depth changes by that edge's shift.", "The level (+4/+2) takes more than one electron at once, and there the charge +3 lies at most 0.17 eV higher (which is what a free hole adds to the charge of +2), so the size of any negative U isn't known. The level (+2/0) takes more than one electron at once, and there the charge +1 lies at most 0.51 eV higher (which is what a free hole adds to the charge of 0), so the size of any negative U isn't known. The level (0/−2) takes more than one electron at once, but there the charge −1 lies 0.10 eV higher with its hole self-trapped (and its self-interaction taken out), so near that a negative U isn't shown.", "At a charge of −2, its 4 nearest S (at first 2.53 Å away) move about 0.25 Å inwards. At a charge of 0, one S atom nearby moves 1.0 Å towards the site, and then has 1 S at 2.11 Å, while one other S atom moves 1.0 Å towards the site. At a charge of +2, one S atom nearby moves 2.3 Å, into the empty site, and then has 2 S at 2.09 Å. At a charge of +4, one S atom nearby moves 2.3 Å, into the empty site, and then has 2 S at 1.98 to 2.12 Å, while one other S atom moves 2.0 Å towards the site, and 4 atoms have between them formed 3 S–S bonds of 1.98 to 2.12 Å.", "These energies put the crystal 15 meV per atom above its competing phases of other formulas, which is within the functional's error, so it is taken as level with them, which narrows the chemical potentials' range or fixes them.", "The following capture's numbers are only for information, and aren't settled, since one of its two states is never stable. At a charge of −1 the defect can capture an electron from the conduction-band bottom, which frees 0.89 eV. The atoms then move, by 8.0 amu^½ Å in mass-weighted distance, and give 0.63 eV to phonons, so the emission peaks at 0.26 eV. Of that relaxation, 0.18 eV is the correction for the cell's size, mostly for the ions' polarisation beyond it. The motion and its forces are only those within the cell. By the forces that set off that motion, the phonons' mean energy is 15 meV, and so the Huang–Rhys factor is 43. That makes the band 0.23 eV wide at half its height in the cold, and 0.43 eV at 300 K. The two states' parabolas cross 0.03 eV up, which is the classical barrier to capture without light. Any error in HSE06's gap passes into these energies. This capture is at the level (−1/−2), 0.77 eV above the valence-band top and 0.89 eV below the conduction-band bottom. That isn't among the levels above, since the state at a charge of −1 misses being stable by 0.10 eV where it comes nearest. In that state the hole traps itself. 69% of its orbital is on one S. The S's bond to Hg, of 2.47 Å, lengthens by 0.16 Å, and its 2 bonds to Cd, of 2.49 Å, lengthen by 0.07 Å. The S moves 0.49 Å relative to those neighbours.", "At a charge of 0 or above, the vacancy's holes can bond the anions around it in many ways. So further starting structures brought those anions together, or moved one towards the empty site. The most promising new structures, if any, were also relaxed in r²SCAN+rVV10, and count where it finds them clearly lower. A still lower one isn't ruled out. That near the valence-band top, and at so high a charge, (+4/+2) may not lie in the gap at all, given the error of the correction for the cell's size.", "With the Fermi level at the valence-band top, the formation energy is 3.05 eV at a charge of −1. By these runs that charge is never stable.", "The level (+4/+2) lies inside r²SCAN's own valence band, and would leave the gap if it moved with that edge to HSE06's. Only the nearest neighbours are listed, so longer bonds may be left out."]}, "run_times": {"this_property": ["Our DFT code, r²SCAN single point, 2 runs (8 atoms): 5 s (54 k-points) and 10 s (256 k-points) on 4 vCPUs (AMD EPYC).", "Our DFT code, r²SCAN single point with band energies, 3 runs (8 atoms): from 6 s (5×5×5 k-mesh, bands at 4 k-points) to 8 s (54 k-points, bands at 19 k-points) on 4 vCPUs (AMD EPYC), summing to 21 s.", "Our DFT code, HSE06 single point (8 atoms, 5×5×5 k-mesh): 24 s on 16 vCPUs (AMD EPYC).", "Our DFT code, r²SCAN DFPT Γ-point phonons, permittivity and Born charges with their ground state (8 atoms, 108 k-points, 500-point k-mesh for the density and further k-points of its own for the field's response): 48 s on 16 vCPUs (AMD EPYC).", "pydefect, finite-size charge corrections, 49 runs: 2 to 4 s each on 4 vCPUs, summing to 1.9 min.", "Its runs, timed or not, include those on the perfect crystal, and any on an element, but not those behind its hull of competing phases."]}}